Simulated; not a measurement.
{"formula": "BaMg2As2", "space_group": "P-3m1", "property": "doping limits", "method": {"name": "r²SCAN+rVV10 supercells of the charged native defects, at one k-point, corrected for their size, and set against HSE06's band edges", "program": "VASP 6.6.1, with our DFT code for the band edges and the permittivity, and pydefect 0.10.1 for the correction", "known_error": "Where two crystals' limits differed by 0.75 eV or more, the one with the lower value had reached the higher measured carrier density in 26 of 26 p-type pairs, mostly against three oxides, and 36 of 47 n-type ones, and in wide gaps the limits can be too hopeful by 0.7 eV or more."}, "notes": ["The limits are from vacancies of Ba, Mg and As; interstitial Ba, Mg and As; the antisites As on Ba, As on Mg, Ba on As and Mg on As. Net charges are in brackets, with any spin. With its electrons paired, each is taken at its usual charges, or, if it has none, at growing charges of both signs, up to one that is too great for it, and beyond 4 only as far as its ions' full charges lead. Unpaired electrons are tried where one of those states has a level for them. A listed state needn't be the defect's stable one anywhere in the gap, and at a high charge may include carriers that the host traps beside it. The supercell has 50 atoms, and its images lie 10.9 Å apart. There, at one mean-value k-point, away from Γ, VASP relaxed 90 defect structures with PBEsol, and then, with r²SCAN+rVV10, each defect's best at each charge that it held. A relaxation stops, often at its first step in the second functional, once it is predicted to gain under 4 meV more in the first or 8 meV in the second, and that gain is counted. One that runs out of steps may have up to 50 meV left. The size correction (after Kumagai and Oba) uses a static permittivity of 13.5 to 15.6 by axis.", "A limit is the Fermi level at which the first of these native defects costs nothing, and says nothing of whether a dopant dissolves or is shallow.", "The remaining notes are on the crystal's structure and ground state.", "The gap in r²SCAN+rVV10 is typically 20 to 30% too narrow, by our tests."], "values": {"host_band_gap_eV": 1.67, "p_type_limit_above_valence_band_eV": -0.05, "n_type_limit_below_conduction_band_eV": -0.7, "growth_for_these_limits": "the best for each doping"}, "structure": {"cell": {"a": 4.47, "c": 7.724}, "sites": [["Ba", "1a", 0, 0, 0], ["Mg", "2d", "1/3", "2/3", 0.3772], ["As", "2d", "1/3", "2/3", 0.7265]], "relaxed_in": "r²SCAN+rVV10", "starting_structure": "a calculated one from the Materials Project"}, "ground_state": {"method": "r²SCAN+rVV10", "program": "our DFT code", "energy_above_hull_meV_per_atom": 0, "magnetic_order": "none"}, "notes_on_the_results": {"notes": ["Aligned by the mean electrostatic potential, HSE06's valence-band top lies 0.21 eV below r²SCAN+rVV10's, and its conduction-band bottom 0.11 eV above r²SCAN+rVV10's, whose gap is 1.35 eV with the supercell's settings. The chemical potentials are bounded by the crystal's competing phases, calculated in our DFT code with r²SCAN+rVV10 at 0 K. Any lower form of its own formula is ignored.", "p-type limit: −0.05 eV, counted from the valence-band top into the gap, and so inside the band. Only with the Fermi level there would interstitial Mg (2+) cost nothing. By HSE06's edges that is too near the edge to tell whether p-type doping is hindered. This is in the growth that favours p-type doping most, with chemical potentials, counted from the elements at 0 K, of −2.57 eV for Ba, −1.40 eV for Mg and −0.20 eV for As, in equilibrium with solid BaAs₃ from the Materials Project and solid BaAs₂ from the Materials Project.", "In that growth, with the Fermi level at the valence-band top, the formation energies, in the order in which the donors would pin it, are 0.10 eV for interstitial Mg (2+), 0.44 eV for As on Mg (2+, spin 1/2), 0.67 eV for As on Mg (3+), 1.01 eV for interstitial As (3+), 0.54 eV for As on Mg (+), 1.27 eV for interstitial As (2+, spin 1/2), 2.07 eV for the As vacancy (3+), 3.62 eV for Mg on As (5+), 3.00 eV for Mg on As (4+, spin 1/2), 4.22 eV for Ba on As (5+), 2.85 eV for Mg on As (3+), 3.82 eV for Ba on As (4+, spin 1/2), 1.96 eV for the As vacancy (2+, spin 1/2), 2.28 eV for interstitial Ba (2+), 1.51 eV for As on Ba (+), 1.69 eV for interstitial As (+), 3.96 eV for Mg on As (2+, spin 1/2), 6.21 eV for Ba on As (3+), 2.39 eV for the As vacancy (+), 6.78 eV for Ba on As (2+, spin 1/2), 5.30 eV for Mg on As (+, spin 1) and 7.77 eV for Ba on As (+, spin 1). Where a defect costs more at a greater charge, by these energies it never takes that charge with the Fermi level in the gap. For a lower form of Ba on As (3+) there is only a rough estimate from PBEsol, by which it would pin the Fermi level later. Interstitial Mg (2+) has 6 Mg at 2.94 Å, 6 As at 2.97 to 3.00 Å and 2 Ba at 3.90 Å.", "n-type limit: −0.70 eV, counted from the conduction-band bottom into the gap, and so inside the band. Only with the Fermi level there would the Mg vacancy (2−) cost nothing. This is in the growth that favours n-type doping most, with chemical potentials, counted from the elements at 0 K, of −0.60 eV for Ba, 0.00 eV for Mg and −2.58 eV for As, in equilibrium with elemental Mg and solid Ba₂MgAs₂ (structure by analogy).", "In that growth, with the Fermi level at the conduction-band bottom, the formation energies, in the order in which the acceptors would pin it, are 1.40 eV for the Mg vacancy (2−), 2.13 eV for the Ba vacancy (2−), 3.73 eV for Mg on As (3−), 2.84 eV for Mg on As (2−, spin 1/2), 4.63 eV for interstitial As (3−), 5.66 eV for As on Ba (3−), 4.52 eV for interstitial As (2−, spin 1/2), 2.55 eV for Mg on As (−, spin 1), 2.74 eV for the Mg vacancy (−, spin 1/2), 5.73 eV for As on Ba (2−, spin 1/2), 3.62 eV for the Ba vacancy (−, spin 1/2), 4.47 eV for interstitial As (−), 4.79 eV for Ba on As (−) and 5.85 eV for As on Ba (−). Where a defect costs more at a greater charge, by these energies it never takes that charge with the Fermi level in the gap. Around the Mg vacancy (2−), its 4 nearest As (at first 2.70 Å away) move about 0.15 Å outwards, and its 3 nearest Mg (at first 3.20 Å away) move about 0.2 Å inwards.", "As on Ba (3+) and As on Ba (2+) are left out, since each doesn't hold that charge here, and takes electrons from the valence band or from distant atoms. The As vacancy (3−), the As vacancy (−), the As vacancy (2−), As on Ba (5−), As on Ba (4−), Ba on As (3−) and Ba on As (2−) are left out, since each doesn't hold that charge here, and gives electrons to the conduction band or to distant atoms. Whether a defect holds a charge was tested only in PBEsol or r²SCAN, so a state that is left out might be held with the Fermi level between r²SCAN's band edge and HSE06's. Both limits lie beyond r²SCAN's own band edges, so such a state could pin the Fermi level sooner. A hole or an electron in a wide orbital that is made of a band's own states is taken to move with that band's edge from r²SCAN to HSE06. The formation energies above include that change, which is 0.11 eV for Mg on As (2+, spin 1/2), 0.21 eV for the Ba vacancy (−, spin 1/2), 0.21 eV for the Mg vacancy (−, spin 1/2) and 0.22 eV for Mg on As (3−). Far inside a band, a charge state that wasn't calculated can form first. So may one that the defect doesn't hold at the band's edge. Such a limit can therefore be too hopeful, by up to about 1 eV."]}, "run_times": {"this_property": ["Our DFT code, r²SCAN single point, 2 runs (5 atoms): 5 s (75 k-points) and 10 s (375 k-points) on 4 vCPUs (AMD EPYC).", "Our DFT code, r²SCAN single point with band energies, 4 runs (5 atoms): from 6 s (75 k-points, bands at 12 k-points) to 11 s (75 k-points, bands at 68 k-points) on 4 vCPUs (AMD EPYC), summing to 33 s.", "Our DFT code, HSE06 single point with band energies (5 atoms, 144 k-points, bands at 1 k-point): 24 s on 16 vCPUs (AMD EPYC).", "Our DFT code, r²SCAN DFPT Γ-point phonons, permittivity and Born charges with their ground state (5 atoms, 144 k-points, 320-point k-mesh for the density and further k-points of its own for the field's response): 25 s on 16 vCPUs (AMD EPYC).", "pydefect, finite-size charge corrections, 129 runs: 2 to 6 s each on 4 vCPUs, summing to 4.8 min.", "Its runs, timed or not, include those on the perfect crystal, and any on an element, but not those behind its hull of competing phases."]}}